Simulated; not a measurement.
{"formula": "SrSiO3", "space_group": "Pm-3m", "property": "point defect", "of": {"defect": "Co on Sr's site"}, "method": {"name": "HSE06 supercell at one k-point, with the atoms held where r²SCAN left them after a search in PBEsol, and corrected for its size", "program": "VASP 6.6.1, with our DFT code for the band gap and the permittivities, and pydefect 0.10.1 for the correction", "known_error": "Twelve levels of V to Ni in five semiconductors, none an oxide or halide, lay 0.2 eV too near the valence band on average and up to 0.75."}, "notes": ["VASP then ran HSE06 on five of the defect's structures and on the perfect cell, with the atoms held. Those are the states that were stable in r²SCAN or might become so, with any other spin that lay lowest in PBEsol but that neither of the two could hold, and the hybrid hasn't tested any other charge. The valence-band top is the perfect cell's highest level, moved by r²SCAN's step from its k-point to the true top, and the gap of 4.7 eV is HSE06's by our DFT code.", "Where Co has a partly filled d or f shell, its levels are less sure, since its structures and spins come from semilocal functionals, and a hybrid too can misplace such a shell.", "Only the nearest neighbours are listed, so longer bonds may be left out.", "The remaining notes are on the crystal's structure and ground state.", "The gap in r²SCAN is typically 20 to 30% too narrow, by our tests."], "caution": "Some of these results are doubtful; see the notes after them.", "structure": {"cell": {"a": 3.658}, "sites": [["Sr", "1a", 0, 0, 0], ["Si", "1b", 0.5, 0.5, 0.5], ["O", "3c", 0, 0.5, 0.5]], "relaxed_in": "r²SCAN", "starting_structure": "a calculated one from the Materials Project"}, "values": {"host_band_gap_eV": 4.71, "stable_charges": [1, 0, -1], "transition_levels": [{"charges": "+1/0", "above_valence_band_eV": 0.44, "below_conduction_band_eV": 4.27}, {"charges": "0/-1", "above_valence_band_eV": 4.16, "below_conduction_band_eV": 0.55}]}, "ground_state": {"method": "r²SCAN", "program": "our DFT code", "energy_above_hull_meV_per_atom": 278, "magnetic_order": "none"}, "notes_on_the_results": {"notes": ["Charges from +3 to −1 were calculated, in a supercell of 80 atoms whose images lie 10.3 Å apart. There, at one mean-value k-point, away from Γ, VASP relaxed 27 defect structures with PBEsol, and then, with r²SCAN, the best at each charge that the defect held. A relaxation stops, often at its first step in the second functional, once it is predicted to gain under 4 meV more in the first or 8 meV in the second, and that gain is counted. One that runs out of steps may have up to 50 meV left. The size correction (after Kumagai and Oba) uses a static permittivity of 21.", "As the Fermi level rises through the gap, the defect's charge goes from +1 to 0, then −1. (+1/0) lies 0.44 eV above the valence-band top and 4.27 eV below the conduction-band bottom. (0/−1) lies 4.16 eV above the valence-band top and 0.55 eV below the conduction-band bottom.", "Counting from the valence-band top, the study from r²SCAN's energies, in the same gap, has (+1/0) at 1.06 eV; (0/−1) at 4.07 eV.", "At a charge of +1, with two unpaired electrons and 97% of the atoms' spin on one Co, it has 4 O at 1.87 Å, where Sr had 12 O at 2.59 Å (of which 8 O are now 2.81 to 3.35 Å away), and lies 1.0 Å off the site. At a charge of 0, with three unpaired electrons and 92% of the atoms' spin on one Co, it has 8 O at 2.08 to 2.68 Å, where Sr had 12 O at 2.59 Å (of which 4 O are now 3.10 Å away), and lies 0.7 Å off the site. At a charge of −1, with two unpaired electrons and 97% of the atoms' spin on one Co, it has 7 O at 2.14 to 2.68 Å, where Sr had 12 O at 2.59 Å (of which 5 O are now 2.87 to 3.09 Å away), and lies 0.5 Å off the site.", "At a charge of +3, HSE06 leaves a force of 1.0 eV/Å, net of any in the perfect cell, on an atom of a localised state that misses being stable by 0.36 eV, so that state might gain up to some tenths of an eV by relaxing.", "In r²SCAN another spin lay about as low at a charge of +1. The hybrid may not have been run with that spin, so such a charge may be more stable than it seems here.", "HSE06 often makes so wide a gap too narrow, by a few tenths of an eV or, in the widest, by over 2 eV, so levels may lie further from one edge or both than is given, and one just inside the true gap may be missed.", "The remaining notes are on the crystal's structure and ground state.", "The crystal lies 278 meV per atom above another structure of this formula, a measured one (COD 2006166) in space group C2/c."]}, "run_times": {"this_property": ["Our DFT code, r²SCAN single point (5 atoms, 256 k-points): 5 s on 4 vCPUs (Intel Xeon Platinum 8259CL).", "Our DFT code, HSE06 single point with band energies (5 atoms, 5×5×5 k-mesh, bands at 1 k-point): 6 s on 16 vCPUs (AMD EPYC).", "Our DFT code, r²SCAN single point with band energies (5 atoms, 500 k-points, bands at 4 k-points): 5 s on 4 vCPUs (AMD EPYC).", "Our DFT code, r²SCAN DFPT Γ-point phonons, permittivity and Born charges with their ground state (5 atoms, 256 k-points, further k-points of its own for the field's response): 11 s on 4 vCPUs (AMD EPYC).", "pydefect, finite-size charge corrections, 31 runs: 2 to 3 s each on 4 vCPUs, summing to 69 s.", "Its runs, timed or not, include those on the perfect crystal, and the semilocal search for the defect's structures."]}}